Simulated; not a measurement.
{"formula": "Co3OF5", "space_group": "P-1", "property": "band gap", "method": {"name": "HSE06, without phonons or spin–orbit coupling", "program": "dft", "known_error": "In our tests on 44 magnetic insulators of 3d metals, HSE06 missed the measured gap, mostly an edge of absorption, by 0.7 eV on average, and was usually too wide."}, "notes": ["The least direct gap is taken within one spin.", "HSE06's band edges were sought on its k-mesh, at points where the ground state's bands lie at or near their edges, and where its own levels pointed to a narrower gap. So a place that symmetry doesn't fix is usually taken from those bands, and is only rough.", "Coordinates of k are in the reciprocal axes of the conventional cell.", "The remaining notes are on the crystal's structure and ground state.", "r²SCAN+U can choose the wrong magnetic order, or give one to a crystal that really has none."], "values": {"band_gap_eV": 2.45, "gap_type": "between opposite spins", "valence_top_at": "Γ", "conduction_bottom_at": "zone-boundary point k = (0, 0.5, 0.5)", "least_direct_gap_eV": 2.71, "least_direct_gap_at": "near k = (0.14, 0.38, 0.54)", "sizes_of_the_largest_moments_within_atomic_spheres_μB": {"Co": 2.88, "O": 0.34}}, "structure": {"cell": {"a": 5.579, "b": 5.625, "c": 7.393, "alpha": 72.1, "beta": 72.54, "gamma": 69.96}, "sites": [["Co", "1a", 0, 0, 0], ["Co", "1b", 0, 0, 0.5], ["Co", "2i", 0.326, 0.327, 0.1728], ["Co", "2i", 0.3706, 0.2989, 0.6667], ["O", "2i", 0.3557, 0.9694, 0.3333], ["F", "2i", 0.0598, 0.6135, 0.6669], ["F", "2i", 0.1076, 0.1065, 0.6998], ["F", "2i", 0.2324, 0.2376, 0.9598], ["F", "2i", 0.3063, 0.6931, 0.003], ["F", "2i", 0.4293, 0.4371, 0.3717]], "relaxed_in": "r²SCAN+U (U = 2.3 eV on Co)", "starting_structure": "a calculated one from the Materials Project"}, "ground_state": {"method": "r²SCAN+U", "program": "dft", "energy_above_hull_meV_per_atom": 43, "band_gap_eV": 1.31, "magnetic_order": "ferrimagnetic", "kind_of_order_is_decided_in_this_method": false}, "notes_on_the_results": {"notes": ["The valence top is in the majority spin, and the conduction bottom in the other."]}, "run_times": {"this_property": ["HSE06 single point with band energies (18 atoms, 48 k-points, bands at 5 k-points, spin-polarised): 2.5 min on 16 vCPUs (AMD EPYC)."]}}